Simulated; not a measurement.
{"formula": "Zn2Al2S5", "space_group": "P2_1", "property": "Bader charges", "method": {"name": "r²SCAN, with Bader's analysis of the density", "program": "our DFT code", "known_error": "In our tests on over 100 crystals, our DFT code's and VASP's mean charges of an element differed by 0.01 e in the median, and by about 0.3 e at most, in perchlorates, where our DFT code's match a calculation with all the electrons."}, "notes": ["Sites are numbered by element in the order of the structure's list, and are given only where an element's atoms differ by 0.05 e or more.", "A Bader charge is not an oxidation state: in a salt it's usually smaller, and in an alloy it also counts how the atoms share the space.", "Our own script averages the atoms' charges, and gives any maximum of the density on a bond between two like atoms of a non-metal or metalloid to those atoms.", "The remaining notes are on the crystal's structure and ground state.", "The gap in r²SCAN is typically 20 to 30% too narrow, by our tests."], "structure": {"cell": {"a": 6.508, "b": 6.148, "c": 9.895, "beta": 109.16}, "sites": [["Zn", "2a", 0.0304, 0, 0.3893], ["Zn", "2a", 0.2388, 0.9863, 0.8077], ["Al", "2a", 0.1614, 0.4996, -0.0001], ["Al", "2a", 0.3712, 0.4972, 0.3968], ["S", "2a", 0.0406, 0.6156, 0.4009], ["S", "2a", 0.1639, 0.1299, 0.0037], ["S", "2a", 0.2433, 0.6119, 0.8091], ["S", "2a", 0.3758, 0.1286, 0.4057], ["S", "2a", 0.4276, 0.6228, 0.1983]], "relaxed_in": "r²SCAN", "starting_structure": "a calculated one from the Materials Project"}, "values": {"mean_charges_e": {"Zn": 0.97, "Al": 2.35, "S": -1.33}, "charges_of_unlike_sites_e": {"S1": -1.2, "S2": -1.42, "S3": -1.19, "S4": -1.42, "S5": -1.41}, "mean_basin_volumes_Å3": {"Zn": 13.1, "Al": 5.2, "S": 30.1}}, "ground_state": {"method": "r²SCAN", "program": "our DFT code", "energy_above_hull_meV_per_atom": 15, "magnetic_order": "none"}, "run_times": {"this_property": ["Our DFT code, r²SCAN single point with Bader charges (18 atoms, 100 k-points): 17 s on 16 vCPUs (AMD EPYC)."]}}